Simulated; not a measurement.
{"material": "amorphous Al₅₃Si₄₇ oxide", "family": "silicate glasses and oxynitrides", "design": {"base": "Al", "second": "Si", "second_percent": 47, "third": null, "third_percent": 0, "fourth": null, "fourth_percent": 0, "nitrogen": 0}, "nominal_atomic_percent": {"Al": 19.38, "O": 63.44, "Si": 17.18}, "method": "The learned potential PET-MAD-S 1.6 cooled 6 melts of about 101 atoms (starting temperature 3800 to 4300 K) at 85 to 94 K/ps, with its pressure corrected to DFT's, to 45% of their starting temperature, and then to 300 K in a few ps. r²SCAN+rVV10 then relaxed each glass's atoms and volume at 0 K. Springs kept the hot anions from pairing. So fast a quench leaves more disorder than a real glass has, and the composition may really crystallise or unmix. VASP then calculated the cells in r²SCAN+rVV10 at one k-point, without spin. A cell counts as relaxed if no force is over 0.15 eV/Å. A learned potential proposes how the ions follow a strain or a field, and directions in which it slides are pinned. That can leave one cell's modulus a fifth too high. The moduli are Voigt's averages, an upper bound. Neighbours are counted within 1.32 times the cation's usual distance to its three nearest anions, and their means are over the cations. The mean bond length averages each kind of bond's median. The formation energy is from the elements' crystals and molecules, whose runs had their own cutoff and k-meshes, with no correction. The electrons' responses are plain r²SCAN's. The spectrum is of independent electrons on a finer mesh, with the empty bands raised by HSE06's shift. Tauc's line is fitted where α is 30,000 to 200,000 per cm, and no gap is given where it ends well below the cells' lowest transitions. The index is at 633 nm, from ε∞ in a finite field, with that spectrum's dispersion.", "check_against_measurements": {"summary": "Against measurements on dense films and bulk glasses of oxides and oxynitrides, this method's mean error, and its root-mean-square error in a change, were: density 1% low and 5% (45 cases); Young's modulus 18% low and 21% (29 cases); index 1% high and 3% (34 cases); dielectric constant κ 3% low and 37% (76 cases); Tauc gap 13% low and 23% (31 cases, and 1 with no value). Over amorphous materials of all sorts, they were 1% high and 2% for 50 bond lengths, and 1% high and 13% for 53 coordination numbers. No formation energy or thermal conductivity was compared.", "properties": {"density": {"bar": "met", "least_change_taken_as_resolved": "12%"}, "Young's modulus": {"bar": "missed, with an error in a change of 21% (23% among films), against a bar of 11% and 64% for predicting no change", "least_change_taken_as_resolved": "26%"}, "refractive index": {"bar": "missed, with an error in a change of 4.1% among films, against a bar of 3.5% and 19% for predicting no change", "least_change_taken_as_resolved": "7%"}, "dielectric constant κ": {"bar": "missed, with an error in a change of 37% (45% among films), against a bar of 15% and 90% for predicting no change", "least_change_taken_as_resolved": "45%"}, "Tauc gap": {"bar": "missed, with an error in a change of 23%, against a bar of 9% and 39% for predicting no change", "least_change_taken_as_resolved": "26%"}, "mean bond length": {"bar": "missed, with an error in a change of 2.7% among films, against a bar of 2% and 22% for predicting no change", "least_change_taken_as_resolved": "4%"}, "mean coordination number": {"bar": "missed, with an error in a change of 13% (15% among films), against a bar of 10% and 69% for predicting no change", "least_change_taken_as_resolved": "17%"}}}, "density_g_per_cm3": {"mean": 2.658, "standard_error": 0.026, "cells": 6}, "youngs_modulus_gpa": {"mean": 96.414, "standard_error": 3.916, "cells": 6}, "refractive_index": {"mean": 1.576, "standard_error": 0.004, "cells": 4}, "static_dielectric_constant": {"mean": 6.163, "standard_error": 0.219, "cells": 4}, "tauc_gap_ev": {"mean": 6.347, "standard_error": 0.065, "cells": 4}, "mean_coordination": {"mean": 4.189, "standard_error": 0.017, "cells": 6}, "mean_bond_length_angstrom": {"mean": 1.719, "standard_error": 0.002, "cells": 6}, "formation_energy_ev_per_atom": {"mean": -3.051, "standard_error": 0.005, "cells": 6}, "reuss_lower_bound_on_youngs_modulus_gpa": 87.023, "neighbours": {"Al": {"O": {"number": 4.331, "median_distance_angstrom": 1.797}}, "O": {"Al": {"number": 1.327, "median_distance_angstrom": 1.797}, "Si": {"number": 1.088, "median_distance_angstrom": 1.623}}, "Si": {"O": {"number": 4.029, "median_distance_angstrom": 1.623}}}, "spectrum": {"note": "Near and below the gap it includes the defect states that so fast a quench leaves.", "photon_energy_ev": [5.3, 5.8, 6.3, 6.8, 7.3, 7.8, 8.3, 8.8, 9.3], "epsilon_2": [0.0, 0.002, 0.023, 0.077, 0.156, 0.283, 0.485, 0.708, 0.866]}, "notes_on_the_results": {"remarks": ["HSE06's highest filled and lowest empty levels at Γ, which may be a defect's, lie 5.61, 5.87, 5.78, 5.63 eV apart in the cells. It puts the six levels on each side of the gap 1.16 eV further apart, on average, than r²SCAN does.", "Tauc's line is fitted to the cells' mean r²SCAN spectrum of independent electrons, raised by that much, where α is 30,000 to 200,000 cm⁻¹. α first reaches 10,000 cm⁻¹ at 6.65 eV and 100,000 cm⁻¹ at 8.25 eV.", "The cells' own indices are 1.584, 1.565, 1.575, 1.579, and those cells' mean density is 2.693 g/cm³."]}, "run_times": ["melt and quench on the learned potential PET-MAD-S 1.6 (with VASP's single points, to correct its pressure), 6 runs (96 to 104 atoms): 4,921 to 7,424 s each on 4 vCPUs (AMD EPYC).", "r²SCAN+rVV10 relaxation in VASP, 6 runs (96 to 104 atoms): 183 to 392 s each on 16 vCPUs (AMD EPYC, Intel Xeon).", "r²SCAN response to a field in VASP, 4 runs (101 to 104 atoms): 513 to 1,303 s each on 16 vCPUs (AMD EPYC, Intel Xeon).", "r²SCAN+rVV10 force constants in VASP, 4 runs (101 to 104 atoms): 355 to 579 s each on 16 vCPUs (AMD EPYC).", "r²SCAN+rVV10 elastic constants in VASP, 6 runs (96 to 104 atoms): 469 to 1,072 s each on 16 vCPUs (AMD EPYC, Intel Xeon).", "HSE06 levels in VASP, 4 runs (101 to 104 atoms): 97 to 164 s each on 16 vCPUs (AMD EPYC, Intel Xeon).", "r²SCAN optical spectrum in VASP, 4 runs (101 to 104 atoms): 340 to 608 s each on 16 vCPUs (AMD EPYC).", "r²SCAN response to a field in VASP (again, by damped steps, as the Born charges had missed their sum rule) (104 atoms): 1,266 s on 16 vCPUs (Intel Xeon)."]}